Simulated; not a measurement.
{"formula": "Hg3Tl4S2", "space_group": "C2/m", "property": "plasma frequency and Fermi velocity", "method": {"name": "r²SCAN+rVV10", "program": "The DFT code and BoltzTraP2 26.3.1", "known_error": "In our tests on 28 metals, its plasma frequencies missed the measured ones by 13% in the median and were mostly too high, most of all in the magnets Fe and FeSn, at 1.7 and 2.6 times the measured."}, "notes": ["BoltzTraP2 interpolated the bands from 636 irreducible k-points. The sums over the Fermi surface are at 300 K, without spin–orbit coupling. The plasma frequency is Drude's, unscreened. All electrons are taken to have one mean free path λ, which isn't calculated. Correlations that make electrons heavier are left out."], "structure": {"cell": {"a": 13.319, "b": 4.075, "c": 9.539, "beta": 99.13}, "sites": [["Hg", "2a", 0, 0, 0], ["Hg", "4i", 0.3362, 0, 0.517], ["Tl", "4i", 0.0319, 0, 0.6895], ["Tl", "4i", 0.3211, 0, 0.8602], ["S", "4i", 0.3327, 0, 0.1791]], "relaxed_in": "r²SCAN+rVV10", "starting_structure": "a calculated one from the Alexandria database"}, "values": {"plasma_frequency_eV": 1.62, "rms_fermi_velocity_1e5_m_per_s": 5.02, "resistivity_times_mean_free_path_1e-16_ohm_m2": 102, "lowest_plasma_frequency_eV": 1.44, "highest_plasma_frequency_eV": 1.83, "resistivity_times_mean_free_path_along_best_axis_1e-16_ohm_m2": 87.4, "resistivity_times_mean_free_path_along_worst_axis_1e-16_ohm_m2": 119}, "ground_state": {"method": "r²SCAN+rVV10", "program": "dft", "energy_above_hull_meV_per_atom": 74, "magnetic_order": "none"}, "notes_on_the_results": {"notes": ["The plasma frequency is 1.83 eV at 20° from [101], 1.55 along b and 1.44 along [10−1], with a root mean square of 1.62. On their own k-mesh, these sums have 0.11 states per eV and atom at the Fermi level.", "The resistivity times λ is 87.4 × 10⁻¹⁶ Ω m² at 20° from [101], 103 along b and 119 along [10−1], with a harmonic mean of 102.", "The remaining notes are on the crystal's structure and ground state.", "Spin–orbit coupling takes the ground state's density of states at the Fermi level from 0.11 to 0.14 per eV per atom."]}, "run_times": {"this_property": ["r²SCAN+rVV10 single point with band energies, 5 runs (9 atoms, 180 k-points): from 12 s (bands at 636 k-points) to 24 s (bands at 257 k-points) on 16 vCPUs, summing to 88 s.", "BoltzTraP2, band interpolation and Boltzmann transport, 3 runs (9 atoms, 3 bands): from 2 s (91 irreducible k-points) to 4 s (636 irreducible k-points) on 4 vCPUs (AMD EPYC), summing to 9 s.", "Together these used 24 vCPU-minutes."]}}